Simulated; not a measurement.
{"formula": "Ba2ZnRuO6", "space_group": "Fm-3m", "property": "magnetic ground state among collinear orders", "method": {"name": "r²SCAN", "program": "dft", "known_error": "On oxides and halides that come out as metals without a U in our tests, it told rightly whether a magnet has a net moment or is an antiferromagnet in 25 of 44, and gave moments to 32 of 38 that have no magnetic order. Its competing phases and elements may have used one too. Put on one zero, their energies agreed within 0.13 meV per atom in nine of ten, but about one magnetic run in fifty ended in another state."}, "notes": ["The moments are spins alone, and a site's is that within a sphere whose radius is about 0.4 of its atom's shortest bond. That holds only a third to three quarters of a 4d or 5d ion's spin.", "The polarisation is averaged over about 0.1 eV.", "Without a U, r²SCAN can turn an insulating oxide or halide with moments into a metal.", "r²SCAN can give a metal moments that are too large, or that the real one lacks, and can choose the wrong order."], "caution": "Some of these results are doubtful; see the notes after them.", "values": {"magnetic_order": "ferromagnetic", "kind_of_order_is_decided_in_this_method": true, "net_moment_μB_per_formula_unit": 2.0, "magnetisation_T": 0.18, "site_moments_μB": {"Ru": 1.06, "O": 0.08}, "spin_polarisation_at_fermi_level_percent": 100, "whole_band_gap_of_the_insulating_spin_eV": 1.25, "list_of_orders": [{"order": "parallel spins", "energy_meV_per_magnetic_atom": 0}, {"order": "spins opposed in half of the Ru–Ru pairs at 5.70 Å", "energy_meV_per_magnetic_atom": 13.9}, {"order": "spins opposed in 1/3 of the Ru–Ru pairs at 5.70 Å", "energy_meV_per_magnetic_atom": 14.7}, {"order": "spins opposed in 2/3 of the Ru–Ru pairs at 5.70 Å", "energy_meV_per_magnetic_atom": 15.9}]}, "structure": {"cell": {"a": 8.068}, "sites": [["Ba", "8c", 0.25, 0.25, 0.25], ["Zn", "4a", 0, 0, 0], ["Ru", "4b", 0.5, 0.5, 0.5], ["O", "24e", 0.261, 0, 0]], "relaxed_in": "r²SCAN", "starting_structure": "a calculated one from the Alexandria database"}, "ground_state": {"method": "r²SCAN", "program": "dft", "energy_above_hull_meV_per_atom": 12}, "notes_on_the_results": {"notes": ["By their coarse meshes of k-points, the list's energies can be several meV off.", "This is the lowest state found from nine collinear starts. The list's distances and energies, per Ru, are from rougher runs with fewer k-points, on the structure relaxed from parallel spins. With the two compared states relaxed and with the full k-points, the best other state lies 12.5 meV per Ru higher. The list leaves out the state without moments, which lies at +375.", "The Ru ions lie on a symmetry axis and, by a rough count from the net moment, may have their d level partly filled. Uniform strains that split it led to no clearly lower state, but no run started from a Jahn–Teller distortion that alternates from ion to ion. So r²SCAN could have missed a gap that needs such a distortion, or an order of the orbitals or charges.", "It is a half-metal, with its gap in the minority spin.", "The ground state leaves out spin–orbit coupling, which is strong on Ru, and can change or remove the moments, and with them the order and any gap."]}}